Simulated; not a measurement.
{"formula": "Y3Bi2Te", "space_group": "Immm", "property": "relaxed structure and formation energy", "method": {"name": "r²SCAN+rVV10", "program": "dft", "known_error": "On compounds with a large volume per atom in our tests, it missed measured formation enthalpies by 0.06 eV per atom and volumes by 1.7% on average. Its competing phases and elements may have used one too. Put on one zero, their energies agreed within 0.13 meV per atom in nine of ten, but about one magnetic run in fifty ended in another state."}, "notes": ["A learned potential took the relaxation's first steps, and DFT finished it. No distortion of lower symmetry was looked for, except any that an order of spins or orbitals brings, so the crystal may be unstable against one.", "The values with spin–orbit coupling rest on a further run, with no atom moved. All the others leave it out. In our tests on four compounds of Pb, formation energies lay 0.12 eV per atom below measured enthalpies on average without the coupling, and 0.03 below with it.", "The hull is built from a list of measured and predicted phases of these elements, in the same method. Most of those were relaxed by a learned potential and then loosely by DFT, which in a few left the potential's cell as it was.", "In our tests the cohesive energies of 22 transition metals missed by 0.4 eV per atom on average, and a compound carries its elements' errors in proportion.", "Without spin–orbit coupling, which lowers free atoms of Tl, Pb, Bi and Po, the cohesive energy is too high.", "The states at the Fermi level are averaged over about 0.1 eV.", "A label such as Y1 counts that element's sites, in the structure's order.", "The formation energy is relative to hcp Y (ferromagnetic in r²SCAN+rVV10, unlike the real metal; the moments lower that metal by about 40 meV per Y atom), rhombohedral Bi and trigonal Te.", "Our list of phases has no other structure of this formula, so none was compared."], "values": {"formation_energy_eV_per_atom": -1.306, "energy_above_hull_meV_per_atom": 0, "cohesive_energy_eV_per_atom": 4.74, "band_gap_eV": 0.0, "states_at_fermi_level_per_eV_per_atom": 0.32, "unenhanced_sommerfeld_coefficient_mJ_per_K2_per_mol_of_atoms": 0.75, "density_g_per_cm3": 7.39, "volume_Å3_per_atom": 30.42, "magnetic_order": "none", "formation_energy_with_spin_orbit_eV_per_atom": -1.286, "band_gap_with_spin_orbit_eV": 0.0, "states_at_fermi_level_with_spin_orbit_per_eV_per_atom": 0.32, "dimensions_of_bonding": 3, "is_polar": false, "nearest_neighbours_Å": {"Y–Bi": 3.11, "Y–Te": 3.12}, "neighbours": {"Y1": "4 Bi at 3.12 Å and 2 Te at 3.12 Å", "Y2": "4 Bi (2 at 3.11 and 2 at 3.12 Å) and 2 Te at 3.14 Å", "Bi": "6 Y (2 at 3.11 and 4 at 3.12 Å) [octahedron]", "Te": "6 Y (2 at 3.12 and 4 at 3.14 Å) [TeY₆ octahedron]"}, "lowest_mixture_of_other_formulas": [{"formula": "Y4Bi3Te", "space_group": "I4/mmm", "share_of_atoms": 0.889, "formation_energy_eV_per_atom": -1.272, "structure_is_from": "Alexandria"}, {"formula": "YTe", "space_group": "P6_3/mmc", "share_of_atoms": 0.111, "formation_energy_eV_per_atom": -1.578, "structure_is_by_analogy": true}], "energy_above_that_mixture_meV_per_atom": 0}, "structure": {"cell": {"a": 4.42, "b": 6.24, "c": 13.238}, "sites": [["Y", "2a", 0, 0, 0], ["Y", "4i", 0, 0, 0.331], ["Bi", "4j", 0.5, 0, 0.166], ["Te", "2d", 0.5, 0, 0.5]], "relaxed_in": "r²SCAN+rVV10", "before_relaxation": {"source": "a calculated one from the Open Quantum Materials Database", "space_group": "Immm", "cell": {"a": 4.444, "b": 6.275, "c": 13.276}, "sites": [["Y", "2a", 0, 0, 0], ["Y", "4i", 0, 0, 0.3319], ["Bi", "4j", 0.5, 0, 0.1662], ["Te", "2d", 0.5, 0, 0.5]]}}, "notes_on_the_results": {"notes": ["The YTe in the mixture lies 35 meV per atom below a measured form, which is in space group Fm-3m (COD 9008769).", "The relaxed crystal is itself among the listed phases, one from OQMD.", "No lower state came from starting with parallel spins."]}, "run_times": {"relaxation_and_ground_state": ["The learned potential PET-MAD, first guess at the structure, which DFT may not use (6 atoms): 9 s on 4 vCPUs (Intel Xeon).", "r²SCAN+rVV10 single point, 5 runs (6 atoms): from 7 s to 20 s (both of those: 200 k-points, spin-polarised, light settings) on 4 vCPUs (Intel Xeon), summing to 63 s.", "r²SCAN+rVV10 relaxation, 2 runs (6 atoms): 13 s (192 k-points, 5 steps) and 21 s (480 k-points, 3 steps) on 4 vCPUs.", "r²SCAN+rVV10 single point with band energies (6 atoms, 243 k-points, bands at 220 k-points): 13 s on 4 vCPUs (Intel Xeon 6975P-C).", "r²SCAN+rVV10 single point with density of states (6 atoms, 135 k-points, 1,080-point k-mesh for the density of states): 14 s on 4 vCPUs (Intel Xeon 6975P-C).", "r²SCAN+rVV10+SOC single point with density of states (6 atoms, 135 k-points, 1,080-point k-mesh for the density of states): 34 s on 4 vCPUs (Intel Xeon 6975P-C).", "Together these used 11 vCPU-minutes."]}}